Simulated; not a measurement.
{"formula": "Ba3AgI2", "space_group": "C2/m", "property": "electric field gradients and quadrupole couplings", "method": {"name": "r²SCAN+rVV10", "program": "dft", "known_error": "In our tests on 74 crystals, 83 quadrupole couplings of various elements lay typically 10% from the measured ones, and within 25% four times in five, though small ones can be far off."}, "notes": ["The gradients are for atoms at rest. Vzz is the tensor's principal value of largest size. A coupling is the size of eQVzz/h, for the isotope's tabulated quadrupole moment Q (Stone, IAEA, INDC(NDS)-0833, 2021). A site's number counts its element's sites in the structure's order.", "Spin–orbit coupling is left out, which can move the gradients at and beside I. In our tests it moved some heavy elements' by next to nothing, and Bi's in Bi₂Se₃ by over half.", "The remaining notes are on the crystal's structure and ground state.", "r²SCAN+rVV10 puts Cu's and Ag's filled d levels too high, so such a compound's gap is typically 1 to 2 eV too narrow, and can close."], "caution": "Some of these results are doubtful; see the notes after them.", "structure": {"cell": {"a": 8.313, "b": 14.364, "c": 8.956, "beta": 108.17}, "sites": [["Ag", "4g", 0, 0.3313, 0], ["Ba", "4i", 0.2765, 0, 0.7761], ["Ba", "8j", 0.2488, 0.3246, 0.769], ["I", "2a", 0, 0, 0], ["I", "2d", 0, 0.5, 0.5], ["I", "4h", 0, 0.157, 0.5]], "relaxed_in": "r²SCAN+rVV10", "starting_structure": "a calculated one from the Alexandria database"}, "values": {"sites": {"Ag": {"Vzz_1e21_V_per_m2": -4.06, "asymmetry": 0.21}, "Ba1": {"Vzz_1e21_V_per_m2": -3.21, "asymmetry": 0.68, "isotope": "137Ba", "quadrupole_coupling_size_MHz": 18.3, "highest_NQR_line_MHz": 9.86}, "Ba2": {"Vzz_1e21_V_per_m2": 3.24, "asymmetry": 0.93, "isotope": "137Ba", "quadrupole_coupling_size_MHz": 18.5, "highest_NQR_line_MHz": 10.5}, "I1": {"Vzz_1e21_V_per_m2": 4.78, "asymmetry": 0.0, "Vzz_axis": "at 59° to its shortest bond (to Ba)", "isotope": "127I", "quadrupole_coupling_size_MHz": 79.6, "highest_NQR_line_MHz": 23.9}, "I2": {"Vzz_1e21_V_per_m2": -3.99, "asymmetry": 0.19, "Vzz_axis": "towards a neighbouring Ba", "isotope": "127I", "quadrupole_coupling_size_MHz": 66.4, "highest_NQR_line_MHz": 19.8}, "I3": {"Vzz_1e21_V_per_m2": 2.05, "asymmetry": 0.2, "Vzz_axis": "towards a neighbouring Ba", "isotope": "127I", "quadrupole_coupling_size_MHz": 34.1, "highest_NQR_line_MHz": 10.1}}}, "ground_state": {"method": "r²SCAN+rVV10", "program": "dft", "energy_above_hull_meV_per_atom": 18, "magnetic_order": "none"}, "notes_on_the_results": {"notes": ["By Löwdin's projections, I1's p orbital along the axis of Vzz holds 1.74 electrons, and the two across it 1.74 each on average; I2's p orbital along the axis of Vzz holds 1.75 electrons, and the two across it 1.76 each on average; I3's p orbital along the axis of Vzz holds 1.76 electrons, and the two across it 1.76 each on average. These counts move charge from anions to cations, so they compare only between sites with like neighbours, and to about 0.03 electron. In our tests an imbalance of under 0.2 electron followed the gradient poorly.", "At Ag, Ba1 and Ba2, a coarser mesh of k-points may change the gradient by up to a quarter, or by 0.04 × 10²¹ V/m² where it is small.", "Where the asymmetry is near 1, Vzz's sign and axis say little."]}, "run_times": {"this_property": ["r²SCAN+rVV10 single point with electric field gradients, 2 runs (12 atoms): 34 s (180 k-points) and 85 s (448 k-points) on 16 vCPUs (Intel Xeon).", "r²SCAN+rVV10 single point (12 atoms, 180 k-points): 49 s on 16 vCPUs (Intel Xeon).", "Together these used 45 vCPU-minutes."]}}